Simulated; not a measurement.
{"formula": "BiScBr6", "space_group": "C2", "property": "Bader charges", "method": {"name": "r²SCAN+rVV10, with Bader's analysis of the density", "program": "our DFT code", "known_error": "In our tests on over 100 crystals, our DFT code's and VASP's mean charges of an element differed by 0.01 e in the median, and by about 0.3 e at most, in perchlorates, where our DFT code's match a calculation with all the electrons."}, "notes": ["A Bader charge is not an oxidation state: in a salt it's usually smaller, and in an alloy it also counts how the atoms share the space.", "Our own script averages the atoms' charges, and gives any maximum of the density on a bond between two like atoms of a non-metal or metalloid to those atoms.", "The values leave out spin–orbit coupling.", "The remaining notes are on the crystal's structure and ground state.", "Without spin–orbit coupling, the gap in r²SCAN+rVV10 of a compound of Pb, Bi or Po can be far wider than the real one, as it is in PbTe and Bi₂Te₃.", "With spin–orbit coupling a gap in r²SCAN+rVV10 is usually too narrow, so it needn't be nearer the real one than the gap without."], "structure": {"cell": {"a": 6.936, "b": 12.03, "c": 6.701, "beta": 110.01}, "sites": [["Bi", "2a", 0, 0, 0], ["Sc", "2a", 0, 0.3324, 0], ["Br", "4c", 0.2346, 0.1777, 0.2519], ["Br", "4c", 0.2309, 0.3322, 0.7559], ["Br", "4c", 0.2371, 0.4874, 0.2486]], "relaxed_in": "r²SCAN+rVV10", "starting_structure": "a guess, made by putting other elements into another crystal's structure, and relaxing or resizing it with learned potentials"}, "values": {"mean_charges_e": {"Bi": 1.53, "Sc": 1.92, "Br": -0.57}, "mean_basin_volumes_Å3": {"Bi": 21.7, "Sc": 10.4, "Br": 38.1}}, "ground_state": {"method": "r²SCAN+rVV10", "program": "our DFT code", "energy_above_hull_meV_per_atom": 3, "magnetic_order": "none"}, "run_times": {"this_property": ["Our DFT code, r²SCAN+rVV10 single point with Bader charges (8 atoms, 135 k-points): 36 s on 4 vCPUs (Intel Xeon)."]}}